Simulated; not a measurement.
{"formula": "HfO2", "space_group": "Pbca", "property": "effective masses", "method": {"name": "r²SCAN without spin–orbit coupling or phonons, as the bare bands' conductivity masses, averaged over each edge's carriers at 300 K", "program": "The DFT code and BoltzTraP2 26.3.1", "known_error": "In our tests against HSE06 with spin–orbit coupling, r²SCAN's mean masses were 8% off for the electrons of 12 semiconductors and 13% off for the holes of nine, which were mostly too light."}, "notes": ["A carrier's mass is the harmonic mean over directions.", "The distance to the next band is the least at one k-point, among the states within 0.1 eV of the edge.", "The remaining notes are on the crystal's structure and ground state.", "A crystal with this formula and space group has been made, but this one began from another, predicted structure, and needn't have the same arrangement of atoms.", "The gap in r²SCAN is typically 20 to 30% too narrow, by our tests."], "structure": {"cell": {"a": 5.162, "b": 5.293, "c": 10.143}, "sites": [["Hf", "8c", 0.041, 0.1575, 0.138], ["O", "8c", 0.1716, 0.6642, 0.5329], ["O", "8c", 0.2471, 0.5878, 0.7761]], "relaxed_in": "r²SCAN", "starting_structure": "a calculated one from the Materials Project"}, "values": {"electron_mass_mₑ": 1.6, "electron_masses_by_direction_mₑ": {"along c": 1.1, "along a": 1.7, "along b": 2.6}, "electron_density_of_states_mass_mₑ": 1.6, "effective_density_of_conduction_states_at_300_K_per_cm3": 4.9e+19, "conduction_bottom_at": "Γ", "distance_to_the_next_conduction_band_eV": 0.47, "hole_mass_mₑ": 2.9, "hole_masses_by_direction_mₑ": {"along a": 1.6, "along b": 2.6, "along c": 28}, "hole_density_of_states_mass_mₑ": 4.7, "effective_density_of_valence_states_at_300_K_per_cm3": 2.6e+20, "valence_top_at": "Γ", "distance_to_the_next_valence_band_eV": 0.0}, "ground_state": {"method": "r²SCAN", "program": "dft", "energy_above_hull_meV_per_atom": 10, "magnetic_order": "none"}, "notes_on_the_results": {"notes": ["The remaining notes are on the crystal's structure and ground state.", "The crystal lies 10 meV per atom above another structure of this formula, a measured one (COD 1528988) in space group P2_1/c."]}, "run_times": {"this_property": ["r²SCAN single point with band energies, 6 runs (24 atoms, 36 k-points): from 8 s (bands at 42 k-points) to 33 s (bands at 320 k-points) on 16 vCPUs (AMD EPYC), summing to 1.9 min.", "BoltzTraP2, band interpolation and Boltzmann transport (24 atoms, 9 bands, 449 irreducible k-points): 14 s on 4 vCPUs (Intel Xeon).", "Together these used 32 vCPU-minutes."]}}